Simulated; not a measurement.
{"material": "amorphous SiO₂/largely crystalline HfO₂ with an oxide layer of 75% Nb and 25% Lu", "family": "dipole layers between amorphous silica and largely crystalline hafnia", "design": {"dopant": "Lu", "codopant": "Nb", "share": 75}, "added_cations_1e14_per_cm2": {"Lu": 1.81, "Nb": 5.44}, "method": "Learned potentials made this structure. NEP89 quenched the two films, and PET-MAD relaxed them, and then, with every mass set to 25 u, melted the middle of the stack at 5000 K, held it at 3200 K for 4.5 ps, cooled it to 1400 K in 9 ps and then to 100 K, and relaxed it. r²SCAN at 500 eV (PAW, Γ point, dipole correction) then relaxed it for up to 12 steps, towards 0.12 eV/Å. Atoms tagged 0 stayed where the potentials put them, and those tagged 2 moved as one body. The undoped stacks' and crystalline oxides' values were calculated beforehand in the DFT code, with the same PAW files. A threshold shift is the vacuum step of a blank, which is the same stack with a layer of HfO₂, less this stack's.", "check_against_measurements": "This method missed its check: for six elements, differences between mean shifts were 0.32 V off, where 0.25 was allowed and predicting no change gives 0.44. That supports a large change's direction, and not its size. The other quantities are unchecked. No measured shift was compared for Lu. No measured shift was compared for Nb.", "limits": "There is no silicon channel, gate metal or fixed charge, and the layer was put at the interface by hand. The potentials have no explicit long-range electrostatics. PET-MAD's energies favour large dipoles more than r²SCAN's do, so it probably exaggerates differences between layers. The slab's free faces can set its gap. The melt's height is fixed by an assumed volume for each oxide, which the added thickness mostly repeats.", "note": "This is one small glass. Its step scatters from glass to glass by 0.6 to 1.2 V, depending on the layer, so only the mean of many is a prediction. A state's shares are as the DFT code divides it among the atoms, and another division would give other shares.", "zero_of_the_shifts": "The blank only adds HfO₂ to HfO₂, which should shift nothing, yet its vacuum step lies 0.26 ± 0.05 V from that of the stack with no layer, for an unknown cause. So the zero of these shifts is unsure by about that much, and those from the blank were mostly more negative than the measured ones. This layer's mean shift is negative from the blank and positive from the stack with no layer, so the calculation doesn't show which way it moves a threshold.", "threshold_shift_of_all_cells_V": {"mean": -0.07, "standard_error": 0.066, "cells": 128, "mean_from_the_stack_with_no_layer": 0.194}, "r2SCAN": {"vacuum_step_hafnia_less_silica_eV": -0.607, "slab_gap_eV": 2.86, "highest_filled_state_shares": {"O": 0.89, "Si": 0.0, "Hf": 0.04, "Nb": 0.01, "Lu": 0.07}, "lowest_empty_state_shares": {"O": 0.32, "Si": 0.01, "Hf": 0.0, "Nb": 0.66, "Lu": 0.0}, "threshold_shift_V": -1.218, "largest_force_left_eV_per_angstrom": 0.111, "dopants": {"Lu": {"effective_coordination_number": 6.26, "oxygen_bond_angstrom": 2.256, "share_of_its_oxygens_on_Si": 0.07, "share_of_its_oxygens_on_Hf": 0.71}, "Nb": {"effective_coordination_number": 4.57, "oxygen_bond_angstrom": 1.91, "share_of_its_oxygens_on_Si": 0.28, "share_of_its_oxygens_on_Hf": 0.48}}, "Si_O_Si_bridges": 44, "oxygens_on_one_Si": 8, "O_O_bonds": 0}, "structure_from_the_learned_potentials": {"cell_angstrom": [10.5, 10.5, 30.0], "elements": "O Si O O O O O O Si Si O O O Si O O O Si O O Si O O O Si Si O Si Si Si Si O O O O O O Si Si O Si O Si O O O O O Si Si O O O Si O O O Si O O Si O Si O O Si Si O O O O O Hf O O O Hf O O O O O O O O O Hf O Hf O O O O O O O Hf O O O O O Hf O Hf O O O Hf O Hf Hf Hf O O O Hf O Hf Hf O O O Hf Hf O Hf O Hf O O Hf O O O Hf O Hf Hf Hf O Hf O O Nb Lu O O Nb O O O Nb O O O Nb O O Nb O O O O O Nb Lu O O O", "tags": "11000011000111110101000110110001100010001001010111000100100101010110100021211122221122221212212211122111121222221212111121122122212211111212211111111111111111111111111111", "positions_angstrom": [[9.751, 3.954, 12.353], [0.714, 1.234, 9.46], [7.84, 9.416, 5.864], [8.157, 5.403, 7.653], [1.144, 0.239, 6.111], [3.814, 4.537, 5.851], [6.411, 8.848, 10.59], [6.71, 0.876, 9.923], [5.002, 1.686, 6.386], [2.759, 5.348, 6.814], [5.724, 2.92, 5.64], [3.73, 1.294, 12.016], [4.3, 10.3, 9.881], [3.195, 0.11, 11.015], [7.276, 4.492, 11.652], [3.376, 2.742, 14.448], [7.448, 3.324, 9.162], [8.814, 4.963, 11.526], [1.737, 1.59, 8.233], [2.867, 9.323, 11.906], [8.158, 5.497, 6.026], [0.932, 2.723, 5.913], [3.029, 6.828, 6.232], [9.285, 5.0, 9.985], [9.558, 7.966, 11.853], [9.995, 9.21, 8.916], [9.868, 8.489, 10.352], [0.176, 2.676, 12.053], [6.322, 9.556, 6.43], [4.019, 7.942, 6.848], [8.679, 4.283, 8.704], [5.4, 5.639, 10.16], [9.029, 6.456, 12.03], [1.177, 5.092, 6.713], [6.14, 9.698, 8.048], [0.122, 8.522, 5.868], [9.237, 4.007, 19.044], [4.744, 5.787, 8.71], [5.435, 4.437, 6.095], [9.903, 0.354, 8.966], [5.75, 4.382, 11.139], [5.652, 0.36, 5.77], [0.051, 3.935, 6.491], [4.872, 4.512, 12.497], [9.838, 3.474, 7.885], [5.297, 3.039, 10.374], [8.956, 8.503, 7.904], [1.728, 0.444, 10.443], [0.468, 0.863, 14.385], [6.226, 2.279, 9.279], [4.578, 7.365, 8.285], [5.369, 8.294, 6.016], [9.338, 4.465, 5.537], [6.732, 8.68, 12.169], [8.583, 6.984, 5.626], [2.973, 9.179, 6.758], [0.065, 2.353, 10.458], [1.333, 9.26, 6.715], [5.412, 1.902, 7.932], [1.729, 2.947, 12.415], [9.041, 8.372, 6.282], [6.037, 7.316, 12.757], [1.845, 1.586, 6.613], [8.319, 8.823, 12.431], [5.596, 4.886, 7.657], [2.815, 1.997, 13.155], [5.881, 10.012, 9.599], [3.397, 1.702, 6.204], [0.436, 8.035, 12.702], [3.217, 5.222, 8.397], [0.969, 8.95, 8.271], [6.674, 5.241, 5.396], [6.445, 7.787, 24.177], [1.536, 7.771, 18.842], [10.401, 6.048, 24.551], [0.953, 4.47, 15.749], [7.993, 9.502, 19.155], [4.976, 5.843, 15.095], [2.343, 9.544, 24.598], [5.148, 9.536, 24.547], [2.662, 4.289, 22.774], [10.442, 4.3, 22.587], [1.292, 4.408, 18.578], [3.938, 4.36, 19.172], [2.344, 6.038, 24.592], [7.918, 0.79, 22.786], [6.444, 0.787, 24.174], [7.59, 9.54, 24.604], [0.092, 4.354, 20.497], [10.449, 0.791, 22.59], [10.113, 10.277, 15.181], [10.394, 2.551, 24.541], [2.668, 0.789, 22.783], [4.077, 2.531, 20.916], [5.199, 7.781, 22.589], [7.92, 7.794, 22.793], [2.707, 9.489, 18.899], [9.334, 5.652, 17.035], [6.482, 5.762, 17.314], [5.191, 4.286, 22.581], [2.338, 2.543, 24.593], [3.132, 2.771, 17.141], [2.941, 1.147, 16.083], [9.292, 9.592, 20.908], [2.876, 2.678, 19.181], [10.45, 7.805, 22.598], [9.213, 0.966, 19.075], [7.914, 4.295, 22.781], [3.782, 6.038, 23.064], [7.585, 2.54, 24.592], [9.032, 6.044, 23.077], [1.194, 4.292, 24.171], [2.764, 6.129, 19.164], [5.197, 0.783, 22.586], [1.33, 9.643, 20.486], [5.147, 6.032, 24.543], [5.454, 7.836, 20.452], [3.339, 6.822, 11.728], [0.135, 7.77, 20.418], [5.221, 7.066, 17.088], [5.143, 2.539, 24.54], [6.746, 3.884, 18.976], [4.026, 9.507, 20.836], [1.2, 7.794, 24.181], [1.195, 0.793, 24.175], [4.02, 6.158, 20.903], [3.784, 9.54, 23.069], [7.59, 6.037, 24.602], [9.028, 2.544, 23.067], [9.339, 6.0, 20.918], [10.4, 9.552, 24.562], [3.778, 2.54, 23.063], [6.568, 9.554, 20.699], [5.968, 8.547, 15.861], [3.398, 6.064, 17.185], [5.29, 0.724, 20.487], [6.733, 0.943, 18.989], [6.44, 4.288, 24.169], [0.153, 0.752, 20.482], [9.036, 9.544, 23.081], [2.668, 7.792, 22.786], [5.446, 4.362, 20.512], [9.258, 2.529, 21.015], [6.526, 6.074, 20.494], [7.821, 2.476, 19.568], [7.954, 6.019, 18.781], [6.602, 2.487, 21.007], [3.036, 9.849, 16.907], [2.328, 7.787, 12.85], [0.953, 1.691, 15.73], [2.687, 6.11, 13.969], [4.76, 0.706, 15.266], [9.97, 0.684, 17.058], [10.204, 1.505, 13.1], [4.112, 7.819, 18.847], [3.683, 8.406, 14.178], [5.108, 9.55, 14.639], [6.609, 8.037, 18.643], [3.762, 0.844, 19.054], [10.328, 4.205, 17.156], [1.274, 2.495, 20.406], [9.212, 7.86, 19.039], [1.317, 5.988, 20.627], [8.606, 9.977, 17.223], [9.326, 2.471, 16.895], [4.6, 6.157, 13.358], [3.021, 4.593, 15.718], [1.031, 0.509, 18.24], [6.061, 9.879, 13.036], [2.045, 0.635, 13.855]]}, "structure_after_r2SCAN": {"cell_angstrom": [10.5, 10.5, 30.0], "elements": "O Si O O O O O O Si Si O O O Si O O O Si O O Si O O O Si Si O Si Si Si Si O O O O O O Si Si O Si O Si O O O O O Si Si O O O Si O O O Si O O Si O Si O O Si Si O O O O O Hf O O O Hf O O O O O O O O O Hf O Hf O O O O O O O Hf O O O O O Hf O Hf O O O Hf O Hf Hf Hf O O O Hf O Hf Hf O O O Hf Hf O Hf O Hf O O Hf O O O Hf O Hf Hf Hf O Hf O O Nb Lu O O Nb O O O Nb O O O Nb O O Nb O O O O O Nb Lu O O O", "tags": "11000011000111110101000110110001100010001001010111000100100101010110100021211122221122221212212211122111121222221212111121122122212211111212211111111111111111111111111111", "positions_angstrom": [[9.754, 4.045, 12.334], [0.705, 1.253, 9.471], [7.84, 9.416, 5.864], [8.157, 5.403, 7.653], [1.144, 0.239, 6.111], [3.814, 4.537, 5.851], [6.405, 8.859, 10.597], [6.726, 0.885, 9.91], [5.002, 1.686, 6.386], [2.759, 5.348, 6.814], [5.724, 2.92, 5.64], [3.692, 1.366, 12.122], [4.312, 10.363, 9.955], [3.194, 0.19, 11.084], [7.271, 4.52, 11.632], [3.243, 2.954, 14.486], [7.448, 3.324, 9.162], [8.795, 5.028, 11.51], [1.737, 1.59, 8.233], [2.835, 9.418, 11.979], [8.158, 5.497, 6.026], [0.932, 2.723, 5.913], [3.029, 6.828, 6.232], [9.275, 5.03, 9.969], [9.526, 8.031, 11.869], [9.995, 9.21, 8.916], [9.854, 8.518, 10.358], [0.141, 2.74, 12.041], [6.322, 9.556, 6.43], [4.019, 7.942, 6.848], [8.679, 4.283, 8.704], [5.376, 5.642, 10.166], [8.97, 6.528, 11.999], [1.177, 5.092, 6.713], [6.14, 9.698, 8.048], [0.122, 8.522, 5.868], [8.938, 4.312, 19.07], [4.744, 5.787, 8.71], [5.435, 4.437, 6.095], [9.903, 0.354, 8.966], [5.736, 4.397, 11.157], [5.652, 0.36, 5.77], [0.051, 3.935, 6.491], [4.881, 4.55, 12.527], [9.838, 3.474, 7.885], [5.294, 3.048, 10.384], [8.956, 8.503, 7.904], [1.742, 0.514, 10.462], [0.359, 1.043, 14.475], [6.223, 2.287, 9.286], [4.578, 7.365, 8.285], [5.369, 8.294, 6.016], [9.338, 4.465, 5.537], [6.703, 8.751, 12.193], [8.583, 6.984, 5.626], [2.973, 9.179, 6.758], [0.017, 2.367, 10.454], [1.333, 9.26, 6.715], [5.412, 1.902, 7.932], [1.697, 3.014, 12.369], [9.041, 8.372, 6.282], [6.028, 7.396, 12.82], [1.845, 1.586, 6.613], [8.294, 8.902, 12.442], [5.596, 4.886, 7.657], [2.748, 2.12, 13.217], [5.876, 10.029, 9.611], [3.397, 1.702, 6.204], [0.399, 8.105, 12.719], [3.217, 5.222, 8.397], [0.969, 8.95, 8.271], [6.674, 5.241, 5.396], [6.078, 8.14, 24.243], [1.198, 8.118, 18.924], [10.034, 6.401, 24.616], [0.732, 4.77, 15.836], [7.642, 9.86, 19.212], [4.827, 6.017, 15.118], [1.976, 9.898, 24.664], [4.781, 9.889, 24.613], [2.295, 4.642, 22.84], [10.075, 4.653, 22.653], [0.983, 4.737, 18.636], [3.618, 4.706, 19.222], [1.977, 6.392, 24.657], [7.551, 1.143, 22.852], [6.077, 1.141, 24.24], [7.223, 9.894, 24.669], [-0.243, 4.696, 20.562], [10.082, 1.144, 22.656], [9.942, 10.51, 15.274], [10.027, 2.905, 24.607], [2.3, 1.142, 22.848], [3.72, 2.895, 20.978], [4.832, 8.134, 22.654], [7.553, 8.147, 22.858], [2.372, 9.821, 19.032], [9.024, 5.954, 17.064], [6.096, 6.114, 17.438], [4.824, 4.639, 22.647], [1.971, 2.897, 24.658], [2.9, 3.059, 17.205], [2.812, 1.406, 16.157], [8.924, 9.959, 20.958], [2.544, 3.03, 19.247], [10.083, 8.158, 22.664], [8.882, 1.349, 19.113], [7.547, 4.648, 22.846], [3.415, 6.392, 23.13], [7.218, 2.894, 24.658], [8.665, 6.397, 23.142], [0.827, 4.646, 24.236], [2.43, 6.466, 19.203], [4.83, 1.136, 22.652], [0.971, 9.968, 20.604], [4.78, 6.385, 24.608], [5.108, 8.18, 20.526], [3.411, 6.966, 11.798], [-0.209, 8.111, 20.488], [4.904, 7.457, 17.168], [4.776, 2.892, 24.605], [6.439, 4.246, 19.063], [3.668, 9.85, 20.892], [0.833, 8.147, 24.246], [0.828, 1.146, 24.241], [3.669, 6.502, 20.963], [3.416, 9.893, 23.135], [7.223, 6.39, 24.667], [8.66, 2.898, 23.133], [8.984, 6.329, 20.958], [10.033, 9.905, 24.627], [3.411, 2.893, 23.128], [6.215, 9.906, 20.767], [5.825, 8.776, 15.853], [3.094, 6.412, 17.203], [4.957, 1.081, 20.557], [6.391, 1.296, 19.053], [6.073, 4.642, 24.235], [-0.201, 1.089, 20.548], [8.669, 9.898, 23.147], [2.301, 8.145, 22.851], [5.105, 4.719, 20.583], [8.897, 2.884, 21.079], [6.183, 6.438, 20.545], [7.493, 2.821, 19.641], [7.647, 6.351, 18.844], [6.249, 2.832, 21.08], [2.752, 10.156, 17.037], [2.29, 7.868, 12.918], [0.815, 1.916, 15.796], [2.602, 6.19, 13.94], [4.585, 0.84, 15.266], [9.71, 0.976, 17.104], [10.145, 1.623, 13.129], [3.77, 8.141, 18.92], [3.561, 8.522, 14.277], [4.993, 9.724, 14.585], [6.248, 8.427, 18.683], [3.432, 1.194, 19.133], [10.044, 4.52, 17.195], [0.922, 2.834, 20.455], [8.868, 8.212, 19.106], [0.975, 6.325, 20.675], [8.308, 10.317, 17.282], [9.126, 2.77, 16.873], [4.578, 6.217, 13.356], [2.82, 4.848, 15.789], [0.683, 0.783, 18.368], [6.003, 9.98, 12.995], [1.945, 0.8, 13.963]]}, "run_times": ["melt and quench of 2 cells with the learned potential PET-MAD, 64 runs (170 atoms): 2,197 to 5,024 s each on 4 vCPUs (AMD EPYC, Intel Xeon).", "r²SCAN relaxation, 128 runs (170 atoms): 110 to 1,292 s each on 16 vCPUs (AMD EPYC, Intel Xeon).", "HSE06 single point, 4 runs (170 atoms): 473 to 808 s each on 16 vCPUs (AMD EPYC, Intel Xeon)."]}